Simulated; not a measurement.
{"formula": "CdO", "space_group": "P4_2/mnm", "property": "Bader charges", "method": {"name": "r²SCAN, with Bader's analysis of the density", "program": "our DFT code", "known_error": "In our tests on over 100 crystals, our DFT code's and VASP's mean charges of an element differed by 0.01 e in the median, and by about 0.3 e at most, in perchlorates, where our DFT code's match a calculation with all the electrons."}, "notes": ["A Bader charge is not an oxidation state: in a salt it's usually smaller, and in an alloy it also counts how the atoms share the space.", "Our own script averages the atoms' charges, and gives any maximum of the density on a bond between two like atoms of a non-metal or metalloid to those atoms.", "The remaining notes are on the crystal's structure and ground state.", "The gap of an oxide of Zn, Cd, In or tetravalent Sn in r²SCAN is often half the real one."], "values": {"mean_charges_e": {"Cd": 1.21, "O": -1.21}, "mean_basin_volumes_Å3": {"Cd": 18.5, "O": 15.5}}, "structure": {"cell": {"a": 6.09, "c": 3.662}, "sites": [["Cd", "4f", 0.1869, 0.1869, 0], ["O", "4g", 0.1794, 0.8206, 0]], "relaxed_in": "r²SCAN", "starting_structure": "a calculated one from the Alexandria database"}, "ground_state": {"method": "r²SCAN", "program": "our DFT code", "energy_above_hull_meV_per_atom": 107, "magnetic_order": "none"}, "notes_on_the_results": {"notes": ["The remaining notes are on the crystal's structure and ground state.", "The crystal lies 107 meV per atom above another structure of this formula, a measured one (COD 9006671) in space group Fm-3m."]}, "run_times": {"this_property": ["Our DFT code, r²SCAN single point with Bader charges (8 atoms, 252 k-points): 6 s on 4 vCPUs (AMD EPYC)."]}}